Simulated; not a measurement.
{"formula": "SrLuGe4N7", "space_group": "P6_3mc", "property": "relaxed structure and formation energy", "method": {"name": "r²SCAN", "program": "dft", "known_error": "On compounds other than oxides and halides in our tests, it missed measured formation enthalpies by 0.06 eV per atom and volumes by 1.6% on average. Its competing phases and elements may have used any of our builds. Put on one zero, their energies agreed within 0.13 meV per atom in nine of ten, but about one magnetic run in fifty ended in another state."}, "notes": ["A learned potential took the relaxation's first steps, and DFT finished it. No distortion of lower symmetry was looked for, except any that an order of spins or orbitals brings, so the crystal may be unstable against one.", "The hull is built from a list of measured and predicted phases of these elements, in the same method. Most of those were relaxed by a learned potential and then loosely by DFT, which in a few left the potential's cell as it was.", "A label such as Ge1 counts that element's sites, in the structure's order.", "Our list of phases has no other structure of this formula, so none was compared.", "The gap in r²SCAN is typically 20 to 30% too narrow, by our tests."], "values": {"formation_energy_eV_per_atom": -0.706, "energy_above_hull_meV_per_atom": 0, "cohesive_energy_eV_per_atom": 4.95, "band_gap_eV": 2.11, "gap_is_direct": true, "least_direct_gap_eV": 2.11, "density_g_per_cm3": 6.38, "volume_Å3_per_atom": 13.04, "magnetic_order": "none", "dimensions_of_bonding": 3, "is_polar": true, "nearest_neighbours_Å": {"Ge–N": 1.82, "Lu–N": 2.28, "Sr–N": 3.02}, "neighbours": {"Sr": "12 N (3 at 3.02, 6 at 3.11 and 3 at 3.20 Å) [SrN₁₂ anticuboctahedron]", "Lu": "6 N (3 at 2.28 and 3 at 2.29 Å) [LuN₆ octahedron]", "Ge1 and Ge2": "4 N at 1.82 to 2.00 Å [GeN₄ tetrahedron]", "N1": "4 Ge (1 at 1.95 and 3 at 2.00 Å)", "N2 and N3": "2 Ge at 1.82 to 1.83 Å (109 to 113° apart), 1 Lu at 2.28 to 2.29 Å and 2 Sr at 3.02 to 3.20 Å"}, "shortest_distances_of_other_pairs_Å": {"Ge–Ge": 2.98, "Lu–Ge": 3.58, "Sr–Ge": 3.59, "Sr–Lu": 3.73}, "lowest_mixture_of_other_formulas": [{"formula": "SrGe6N8", "space_group": "Imm2", "share_of_atoms": 0.692, "formation_energy_eV_per_atom": -0.326, "structure_is_by_analogy": true}, {"formula": "LuN", "space_group": "Fm-3m", "share_of_atoms": 0.154, "formation_energy_eV_per_atom": -2.068, "structure_is_from": "the Materials Project"}, {"formula": "SrGeN2", "space_group": "C2/c", "share_of_atoms": 0.123, "formation_energy_eV_per_atom": -0.735, "structure_is_from": "Alexandria"}, {"formula": "N2", "space_group": "Pa-3", "share_of_atoms": 0.031, "formation_energy_eV_per_atom": -0.016, "structure_is_from": "the Materials Project"}], "energy_above_that_mixture_meV_per_atom": -71}, "structure": {"cell": {"a": 6.211, "c": 10.151}, "sites": [["Sr", "2b", "1/3", "2/3", 0], ["Lu", "2b", "1/3", "2/3", 0.3679], ["Ge", "2a", 0, 0, 0.4409], ["Ge", "6c", 0.1733, 0.8267, 0.6776], ["N", "2a", 0, 0, 0.2491], ["N", "6c", 0.1599, 0.8401, 0.498], ["N", "6c", 0.4957, 0.5043, 0.7354]], "relaxed_in": "r²SCAN", "before_relaxation": {"source": "a guess, made by putting other elements into another crystal's structure, and relaxing or resizing it with learned potentials", "space_group": "P6_3mc", "cell": {"a": 6.206, "c": 10.118}, "sites": [["Sr", "2b", "1/3", "2/3", 0], ["Lu", "2b", "1/3", "2/3", 0.365], ["Ge", "2a", 0, 0, 0.4366], ["Ge", "6c", 0.1734, 0.8266, 0.6738], ["N", "2a", 0, 0, 0.2447], ["N", "6c", 0.1595, 0.8405, 0.4941], ["N", "6c", 0.4957, 0.5043, 0.7315]]}}, "notes_on_the_results": {"notes": ["Through its 12 N, Sr shares faces with 4 Lu, edges with 12 Ge, and corners with 12 Sr. Through its 6 N, Lu shares faces with 4 Sr, and corners with 12 Ge. Through its 4 N, each Ge shares edges with 3 Sr, and corners with 3 Lu and 6 Ge (Ge–N–Ge 108 to 113°).", "The formation energy is relative to fcc Sr (ferromagnetic in r²SCAN, unlike the real metal; the moments lower that metal by about 8 meV per Sr atom), hcp Lu (ferromagnetic in r²SCAN, unlike the real metal; the moments lower that metal by about 25 meV per Lu atom), diamond Ge and N₂ molecules.", "The relaxed crystal is itself among the listed phases, one built by analogy with a form of SrYSi₄N₇.", "No moments survive from a start with parallel spins.", "The band gap is direct, at Γ."]}, "run_times": {"relaxation_and_ground_state": ["The learned potential PET-MAD, first guess at the structure, which DFT may not use (26 atoms): 16 s on 4 vCPUs (AMD EPYC).", "r²SCAN single point, 2 runs (26 atoms): 41 s (48 k-points, spin-polarised) and 44 s (144 k-points) on 4 vCPUs (Intel Xeon).", "r²SCAN relaxation (26 atoms, 48 k-points, 5 steps): 10 s on 16 vCPUs (Intel Xeon).", "r²SCAN single point with band energies (26 atoms, 48 k-points, bands at 39 k-points): 26 s on 16 vCPUs (Intel Xeon).", "r²SCAN single point with band energies (26 atoms, 48 k-points, bands at 18 k-points): 46 s on 4 vCPUs (Intel Xeon).", "Together these used 19 vCPU-minutes."]}}